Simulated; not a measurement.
{"title": "SF₄ breaking the Si–N back bond (to *NH) of (*N)₂(*NH)SiF, on β-Si₃N₄(0001) with 6.0 NH₂ and 6.0 NH per nm²", "sort": "cleavage of a back bond", "process": "chemical etching, by neutral molecules or atoms in a vacuum, with no ions, light or solvent", "equation": "(*N)₂(*NH)SiF + SF₄(g) → (*N)₂SiF₂ + *NH(SF₃)", "notation": "A star marks an atom that is bound to the rest of the solid, a dot a dangling bond, and (g) one molecule or atom in the gas.", "surface": "β-Si₃N₄(0001) with 6.0 NH₂ and 6.0 NH per nm². On the reacting Si atom, F took the place of NH₂.", "molecules": ["SF₄, sulfur tetrafluoride"], "series": [{"series": "A molecule breaks one of a surface atom's bonds (the proton's relay: none; the surface: β-Si₃N₄(0001) with 6.0 NH₂ and 6.0 NH per nm²; the site: 1; the bond: to *NH (a back bond); the atom's end groups: F; the atom's bonds to the solid: 3)", "what_changes": "the etchant", "here": "SF₄"}, {"series": "A molecule breaks one of a surface atom's bonds (the etchant: SF₄; the proton's relay: none; the atom's end groups: F; the atom's bonds to the solid: 3; the kind of bond: one to the solid)", "what_changes": "the surface and its site", "here": "β-Si₃N₄(0001) with 6.0 NH₂ and 6.0 NH per nm²; site 1; (*N)₂(*NH)SiF; bond to *NH (a back bond)"}, {"series": "A molecule breaks one of a surface atom's bonds (the etchant: SF₄; the proton's relay: none; the surface: β-Si₃N₄(0001) with 6.0 NH₂ and 6.0 NH per nm²; the site: 1; the atom's end groups at first: F; the kind of bond: one to the solid; the earlier steps' gas: HF)", "what_changes": "the number of earlier steps on that atom", "here": "0, (*N)₂(*NH)SiF, bond to *NH (a back bond)"}], "method": {"slab": "The slab was cut from the bulk crystal, with five atomic planes. Its lowest layers are held at the bulk's places, and their cut bonds are capped with H. Its top was annealed with the learned potential PET-MAD-S 1.6, and r²SCAN+rVV10 then chose among several forms. For this record DFT relaxed all but the 60 held atoms of the slab's 157 (Si₄₅N₆₈H₄₃F), in a periodic cell of 13.16 by 13.16 Å at 120° (1.50 nm²) that is 22.5 Å high.", "dft": "Plane-wave PAW DFT, with a cutoff of 570 eV (around which the plane waves fade out), the Γ point alone, Gaussian smearing of 0.01 eV and a dipole correction. Each gas is one molecule in a box, at the same cutoff. Structures were converged on r²SCAN+rVV10's own forces, to 0.03 eV/Å unless a doubt says otherwise, by our optimiser, in which a learned potential only chooses the next point. Each energy is then a single point with a search for lower electronic states, magnetic ones included. The values in HSE06-D3(BJ), rev-vdW-DF2, RPBE and ωB97M-V are such single points on r²SCAN+rVV10's structures, and not those methods' own minima or saddles. RPBE has no dispersion term, so can put a state that dispersion binds, as it does a large adsorbed molecule, far too high.", "search": "Paths were searched with the potential PET-MAD (PET-MAD-S 1.6, learned from r²SCAN without spin), with D3(BJ) added. From 2 choices of reacting atoms it relaxed 240 poses with the bonds half made, tried to climb from 13 of them to saddles, and drove the bonds from 78 other starts, and found 0 paths. A path, or another reaction altogether, may exist. Beside those counts, a second search from 28 new starts, with another learned potential, offered DFT no further path.", "zero_point_terms": "They are harmonic, from the vibrations of 13 atoms at and around the reacting bonds, with all the others held."}, "known_errors": ["Where 17 saddles from the same search were set against experiments, mostly for small molecules on silicon and metals, r²SCAN+rVV10's energy from the gas was off by 0.38 eV on average (70% of their mean size), and too low in 16. Against seven measured activation energies of eliminations from silanes, halodisilanes and germanes in the gas, r²SCAN+rVV10 with zero-point terms was off by 0.18 eV on average (8%), and missed our mark on the changes between like reactions (0.28 eV off, or about 100% of their mean size). On those molecules ωB97M-V (7%) and CCSD(T) (5%) met our marks. The highest step of one atom's removal didn't predict the measured activation energies of eight whole etches of Si and SiO₂, and missed our mark. Three of those, all by halogens or their atoms, had a stage for which no path to a stable product was found, and the other five were off by 0.8 eV on average (about 80%).", "In a random 44 steps with a whole barrier, a harder search from another seed moved that by a mean 0.04 eV (3%), and lowered no highest saddle by over 0.05 eV, but in two it found only a barrier 0.3 or 0.5 eV (5 or 48%) higher. Of eight with a partial or stray path, it lowered one by 1.05 eV (75% of those barriers' mean). Of 11 with no barrier, it gave a saddle in one. ", "Energies are electronic ones, extrapolated to no smearing, with no zero-point, thermal or entropy terms and no spin–orbit coupling. They hold for this slab and coverage, and the slab's size wasn't varied for this case."], "doubts": ["The crystal's own narrow channels run straight through the slab, to its held back."], "reacting_bonds": {"mechanism_searched": "The reacting Si atom gains F, and the N atom from which it parts gains SF₃.", "where_the_product's_search_began": "directly", "bonds_to_form": ["Si85–F159", "N99–S158"], "bonds_to_break": ["F159–S158", "Si85–N99"]}, "outcome": "No path for this step was found, so the barrier is unknown. The search ended thus: “The search with the potential found no path.” The product is the lowest that a separate search with the potential found, relaxed by DFT.", "values": [{"quantity": "barrier", "definition": "No path was found.", "eV": null}, {"quantity": "reaction energy", "definition": "The energy of the surface after the step less that of the reactants apart. It's negative where the step releases energy.", "eV": {"r²SCAN+rVV10": 3.1, "HSE06-D3(BJ)": 3.24, "rev-vdW-DF2": 3.26, "RPBE": 5.06, "ωB97M-V": 3.24}, "agreement": "The slab's 4 methods with dispersion agree on the sign, and span 0.16 eV, or 5% of r²SCAN+rVV10's value. RPBE, without dispersion, has the same sign as r²SCAN+rVV10.", "zero_point_term_to_add_eV": {"r²SCAN+rVV10": 0.04}}], "states": {"about": "All of these are r²SCAN+rVV10's, unless a key names another method. An atom's number is its place in the cell, and a bonded neighbour is any atom within about 1.3 times the sum of the covalent radii, which at a saddle can be a mere contact. Energies count from the surface before the step, with any arriving gas far away. Stiff vibrations are the harmonic ones above 1300 cm⁻¹, of the atoms around the reacting bonds alone. A slab's gap and edges are those of the whole thin slab at its k-points, surface states and underside included, so they aren't the material's own. Where a molecule has no bound empty level, its LUMO is a state of its box. The dipole is the whole cell's, and is positive where its positive end is on top.", "in_order": [{"state": "the surface before the step", "is": "a minimum", "lengths_Å": {"Si85–N99": 1.7}, "stiff_vibrations_per_cm": [3403], "bonded_neighbours_Å": {"Si85": "F157 1.61, N99 1.70, N94 1.71, N79 1.72", "N99": "H132 1.02, Si85 1.70, Si72 1.72"}, "bader_charges_e": {"Si85": 3.26, "N99": -2.03}, "gap_eV": {"r²SCAN+rVV10": 3.89, "HSE06-D3(BJ)": 4.37}, "band_edges_from_the_vacuum_eV": {"r²SCAN+rVV10": {"highest_filled": -4.42, "lowest_empty": -0.54}, "HSE06-D3(BJ)": {"highest_filled": -5.02, "lowest_empty": -0.65}}, "dipole_e_Å": 0.61, "angles_deg": {"Si85–N99–Si72": 126}}, {"state": "the arriving gas", "is": "a molecule of SF₄", "lengths_Å": {"F159–S158": 1.56}, "bonded_neighbours_Å": {"S158": "F159 1.56, F160 1.56, F162 1.66, F161 1.66", "F159": "S158 1.56"}, "bader_charges_e": {"S158": 2.69, "F159": -0.68}, "homo_lumo_gap_eV": {"r²SCAN+rVV10": 5.69, "HSE06-D3(BJ)": 7.04}}, {"state": "the surface after the step", "is": "a minimum", "energy_eV": 3.1, "lengths_Å": {"Si85–F159": 1.67, "N99–S158": 1.61, "F159–S158": 2.94, "Si85–N99": 2.94}, "stiff_vibrations_per_cm": [1403, 3035], "bonded_neighbours_Å": {"Si85": "F159 1.67, F157 1.68, N94 1.76, N79 1.80, N100 1.90", "N99": "H132 1.04, S158 1.61, Si72 1.80", "S158": "F160 1.59, F161 1.69, F162 1.74, N99 1.61", "F159": "Si85 1.67"}, "bader_charges_e": {"Si85": 3.27, "N99": -1.73, "S158": 2.34, "F159": -0.88, "sum over the atoms from the gas": -0.59}, "gap_eV": {"r²SCAN+rVV10": 3.61, "HSE06-D3(BJ)": 4.48}, "band_edges_from_the_vacuum_eV": {"r²SCAN+rVV10": {"highest_filled": -4.67, "lowest_empty": -1.06}, "HSE06-D3(BJ)": {"highest_filled": -5.29, "lowest_empty": -0.81}}, "dipole_e_Å": 0.39, "other_bonds_since_the_reactants": "Si85–N100 formed"}]}, "structures": {"about": "Positions in Å of the reacting groups and the atoms that hold them, with the vacuum along +z. The minima and saddles are r²SCAN+rVV10's. The slab is periodic in its plane, so two bonded atoms may be printed a cell apart.", "the surface before the step": "Si72 -1.16 2.40 11.56; N79 1.97 1.39 11.54; Si85 1.54 2.23 12.97; N94 2.19 3.80 13.17; N99 -0.15 2.40 12.95; N100 4.56 2.45 12.94; H132 -0.48 3.09 13.63; F157 2.03 1.41 14.26", "the surface after the step": "Si72 -1.21 2.36 11.58; N79 2.14 1.41 11.67; Si85 2.64 2.15 13.23; N94 2.38 3.86 12.92; N99 -0.30 2.32 13.14; N100 4.47 2.52 12.88; H132 -0.33 3.18 13.72; F157 3.26 0.76 13.95; S158 -0.41 0.98 14.02; F159 2.03 2.44 14.76; F160 0.89 0.37 14.72; F161 0.06 0.11 12.65; F162 -0.54 1.95 15.45"}, "run_times": ["r²SCAN+rVV10 relaxation, with the learned potential PET-MAD choosing the steps, 3 runs (157 to 162 atoms): 40 to 156 s each on 16 vCPUs (AMD EPYC, Intel Xeon 6975P-C).", "r²SCAN+rVV10 single point, with a search for lower electronic states, 3 runs (157 to 162 atoms): 48 to 71 s each on 16 vCPUs (AMD EPYC).", "search for the lowest product with the learned potential PET-MAD and D3(BJ) (162 atoms): 765 s on 16 vCPUs (AMD EPYC).", "search for the step's paths with the learned potential PET-MAD and D3(BJ), 2 runs (162 atoms): 10,506 to 14,693 s each on 16 vCPUs (AMD EPYC, Intel Xeon).", "starts for a second search with the learned potential PET-MAD and D3(BJ), 2 runs (162 atoms): 444 to 646 s each on 8 vCPUs (AMD EPYC, Intel Xeon).", "searches for saddles and their ends with a learned potential, and not DFT, 2 runs (162 atoms): 163 to 208 s each on one shared H100.", "r²SCAN+rVV10 relaxation of a molecule in the DFT code, with the learned potential PET-MAD choosing the steps (5 atoms): 26 s on 8 vCPUs (AMD EPYC).", "r²SCAN+rVV10 single point of a molecule in the DFT code, with a search for lower electronic states (5 atoms): 24 s on 8 vCPUs (AMD EPYC).", "rev-vdW-DF2 single point of a molecule in the DFT code, with a search for lower electronic states (5 atoms): 17 s on 8 vCPUs (AMD EPYC).", "RPBE single point of a molecule in the DFT code, with a search for lower electronic states (5 atoms): 8 s on 8 vCPUs (AMD EPYC).", "HSE06-D3(BJ) single point of a molecule in the DFT code, with a search for lower electronic states (5 atoms): 17 s on 8 vCPUs (AMD EPYC).", "ωB97M-V single point of a molecule in the DFT code, with a search for lower electronic states (5 atoms): 55 s on 8 vCPUs (AMD EPYC).", "rev-vdW-DF2 single point, with a search for lower electronic states, 2 runs (157 to 162 atoms): 30 to 207 s each on 16 vCPUs (AMD EPYC, Intel Xeon).", "RPBE single point, with a search for lower electronic states, 2 runs (157 to 162 atoms): 21 to 27 s each on 16 vCPUs (AMD EPYC).", "HSE06-D3(BJ) single point, with a search for lower electronic states (157 atoms): 16 s on one H200.", "ωB97M-V single point, with a search for lower electronic states (157 atoms): 28 s on one H100.", "HSE06-D3(BJ) single point, with a search for lower electronic states (162 atoms): 688 s on 16 vCPUs (Intel Xeon).", "ωB97M-V single point, with a search for lower electronic states (162 atoms): 456 s on 16 vCPUs (AMD EPYC).", "r²SCAN+rVV10 force constants by finite differences in the DFT code, 2 runs (157 to 162 atoms): 673 to 1,124 s each on 16 vCPUs (AMD EPYC 9755).", "r²SCAN+rVV10 force constants by finite differences in the DFT code (5 atoms): 89 s on 8 vCPUs (AMD EPYC)."]}